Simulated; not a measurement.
{"defect": "a vacancy of O", "place": "3.7 Å into the amorphous HfO₂ from interface 3, the second interface of SiO₂ with HfO₂", "stack": "HfO₂/SiO₂ on Si(001) (model 2)", "series": ["the O vacancy in a stack of HfO₂/SiO₂ on Si(001) (model 2), by its depth at interface 3, the second interface of SiO₂ with HfO₂"], "model": "The clean cell has 289 atoms and is 10.9 × 10.9 Å in the plane. It repeats 16 Å of Si, 6 Å of amorphous SiO₂, 11 Å of amorphous HfO₂ and 6 Å of amorphous SiO₂, with no vacuum. The cell is a periodic stack of 16 Å of Si(001), at its own r²SCAN lattice in the plane, and 11 Å of amorphous HfO₂, of about 9.3 g/cm³, with 6 Å of amorphous SiO₂ between them on each side. The channel's two faces have 24 Si–O and 4 Si–H bonds, and 2 Si–Si between their own atoms. The film has just enough oxygen to close every shell. The learned potentials NEP89 and PET-MAD melted the film and cooled it over about 160 ps, with restraints that kept the faces' chosen bonds, the layers and a small dipole, and kept it from crystallising. It was chosen from several such quenches for a clean gap and a weak field in the channel, in r²SCAN. r²SCAN made and undid 48 defects in it, to let it settle, and relaxed its atoms and its period. A real interface has many local structures, and this is only one model. The disorder of so small a cell leaves a built-in field of about 0.6 V/nm in the film, in HSE06, which shifts its levels with depth.", "method": "Plane-wave PAW DFT in our DFT code, with waves that fade out about a cutoff of 510 eV and end at 561, the one k-point (¼, ¼, ¼) and 0.01 eV of Gaussian smearing. The meta-GGA r²SCAN and the screened hybrid HSE06 each relaxed all the atoms, at a fixed lattice. The learned potential PET-MAD, which knows no charge, relaxed 36 starts near this site and proposed 6 forms. Rough neutral single points, and then the relaxed states' orbitals, suggested which charges could be stable with the Fermi level between about -1.6 and 2.5 eV on HSE06's scale below. No charge past ±4 was tried, nor past ±2 in a cell that differs from the clean one only by an O atom or an added H. r²SCAN relaxed the likeliest forms, and some that were built by rule, with the charge +2, +1 or 0. In each charge that it held, it also relaxed any new form among the lowest two that another learned potential found from those forms and 32 or more distortions. That search had two rounds, whose starts and forms are counted together, repeats included. The second had more and other distortions, and handed up to twice as many forms to r²SCAN. HSE06 relaxed the lowest of them and further starts, with the charge +2, +1 or 0. Each charge's lowest state was then solved again, in every functional, with a free spin and a search for lower electronic states. A charge counts only if it stays at the defect. Its periodic images are removed by this study's own solution of Komsa and Pasquarello's model, with a Gaussian charge and a fitted dipole between layers of calculated permittivity, lined up at the far atoms. As a check, HSE06 relaxed each state again in a cell of twice the area, without that search. A layer's band edges are calculated apart, in the same functional on a k-mesh, and lined up by the potential at its inner atoms. They are the bulk material's, and lack a thin layer's confinement, though a monolayer's are those of the lone sheet. A crystal's have r²SCAN's shift from spin–orbit coupling, which nothing else has, and a glass's lie in the tails of its bands. No energy has vibrations or temperature.", "known_errors": "Against 10 measured levels of dangling bonds at Si and SiC under SiO₂, HSE06 was 0.58 eV off on average (28% of the gap). That failed our check, as it did no better between like cases than predicting no change. On Si its +1/0 levels were on average 0.31 eV too low (28%), and its 0/−1 levels 0.13 eV too high (12%). On SiC those of a C adatom over a second-layer C, which may not be the measured centre, were 2.01 eV too high (62%). Against 46 measured levels of main-group defects in bulk crystals, placed in the middle of such stacks' channels, HSE06 gave a value for 43, and was 0.13 eV off on average (7% of the gap). That missed our marks, but beat predicting no change between like cases. Against 24 measured levels of transition metals placed likewise, HSE06 was 0.18 eV off on average (13% of the gap). That passed our check. Against 9 measured levels in insulators, which are less surely assigned, HSE06 gave a value for 7, and was 0.54 eV off on average (8% of the insulator's calculated gap), mostly too low. That missed our marks, but beat predicting no change between like cases. Against 36 measured valence offsets at insulators, HSE06 was 0.73 eV off on average (36% of their size), mostly too low. That missed our marks, but beat predicting no change between like cases. HSE06's isotropic hyperfine couplings were a median of 22% from 9 measured ones. That missed our marks, but beat predicting no change between like cases. This stack's HSE06 barrier for holes from Si into amorphous SiO₂, as a mean over its interfaces, is 0.63 eV (14%) under the median of 4 laboratories' measurements. This stack's HSE06 barrier for holes from amorphous HfO₂ into amorphous SiO₂, as a mean over its interfaces, is 0.32 eV (32%) under the median of 2 laboratories' measurements. This stack's HSE06 barrier for electrons from the valence edge of Si into amorphous SiO₂, as a mean over its interfaces, is 0.60 eV (14%) under the median of 2 laboratories' measurements. A 4×4 k-mesh moved r²SCAN's formation energies of seven defects by up to 0.03 eV (about 1%) in a stack on Si that is 12 Å wide, and a Si vacancy's by 0.18 eV (about 5%) in one of 11 Å. The search for forms had one round unless the method says two, and it can miss a lower one, above all in a glass. After one round, a harder search put some charge over 0.1 eV lower in r²SCAN in 18 of 70 random defects, by 0.55 eV on average (19% of those formation energies) and up to 1.3. After two, a third round did so in 8 of 50 others, by 0.47 eV on average (23% of those formation energies) and up to 1.0. A state with fewer than two unpaired electrons had our DFT code's light search for lower electronic states, and its standard one lowered none of 180 such states. In 139 defects, VASP's r²SCAN levels on the same structures differed by 0.02 eV on average (0.8% of the first layer's HSE06 gap).", "notes": ["No vacancy was annealed. An ionic glass can close up around an ionised one, so charge +2 may reach lower forms, which would raise its levels. In two bulk cells of amorphous IGZO, anneals gained 0.5 to 0.9 eV, though much of that may have been the glass's own ageing.", "The defect may have further levels in its own layer's wider gap, since a charge whose orbital lies in the bands of Si can't be kept on it here.", "At a level outside the gap of Si, one of the two charges would in time give its carrier to those bands. It stays at the defect here, since this thin cell's gap is wider or its own atoms hold it."], "conventions": "Edges, levels and orbitals count from each functional's own valence edge of Si, where that layer comes nearest to the defect. A formation energy has the Fermi level there, and exchanges atoms with O₂ molecules. Atoms keep their numbers in the clean stack. The near atoms' places count from the defect's centre, with z across the layers. Each is at its periodic image nearest that, so a bond may cross the cell's edge. An IAO charge is an atom's charge in our DFT code's intrinsic atomic orbitals. A distortion includes any shift of whole layers against each other, which so small a cell can exaggerate.", "the_site_in_the_clean_stack_in_HSE06": {"atoms": [{"atom": "O285", "bonds_angstrom": ["Hf 2.102", "Hf 2.136", "Hf 2.188"], "bond_angles_degrees": [98.1, 99.3, 144.6], "iao_charge": -0.79}], "distances_between_its_neighbours_angstrom": [3.27, 3.27, 4.04]}, "band_edges_eV": {"HSE06": {"Si": {"valence": 0.0, "conduction": 1.13}, "amorphous HfO₂": {"valence": -3.02, "conduction": 2.54}, "amorphous SiO₂": {"valence": -3.58, "conduction": 3.89}}, "HISS": {"Si": {"valence": 0.0, "conduction": 1.41}, "amorphous HfO₂": {"valence": -3.43, "conduction": 2.93}, "amorphous SiO₂": {"valence": -4.09, "conduction": 4.45}}, "TASK": {"Si": {"valence": 0.0, "conduction": 1.0}, "amorphous HfO₂": {"valence": -2.77, "conduction": 2.54}, "amorphous SiO₂": {"valence": -3.35, "conduction": 5.15}}, "r²SCAN": {"Si": {"valence": 0.0, "conduction": 0.76}, "amorphous HfO₂": {"valence": -2.51, "conduction": 1.93}, "amorphous SiO₂": {"valence": -3.01, "conduction": 3.35}}, "G₀W₀ from HSE06, in the bulk crystal, on HSE06's scale, with no like correction to the defect's levels": {"known_error": "G₀W₀'s edges aren't shown to be better than the hybrids'. It has no vertex terms or vibrations, its gap of Si is 1.41 eV, or 26% over the 1.12 measured at room temperature, and a start from r²SCAN made seven crystals' gaps 6 to 15% narrower.", "Si": {"valence": -0.55, "conduction": 0.86}}}, "lowest held charges as the Fermi level rises through the gap of Si": {"HSE06": ["+2"], "HISS": ["+2", "0"], "TASK": ["+2", "0"], "r²SCAN": ["+2"]}, "charge_transition_levels": [{"charges": "+2/+1", "eV": {"HSE06": 1.19, "HISS": 1.38, "TASK": 0.95, "r²SCAN": 0.88}, "against Si": {"over the conduction edge": ["HSE06", "r²SCAN"], "in the gap": ["HISS", "TASK"]}, "in_HSE06": {"both_charges_can_be_the_lowest": false, "mass_weighted_distortion_angstrom_root_u": 10.5, "note": "The two charges differ in their bonds, so the distortion and any relaxation energy include that rebonding, which may have a barrier.", "from the edges of Si, eV": {"over_valence": 1.19, "under_conduction": -0.06}, "from the edges of amorphous HfO₂, eV": {"over_valence": 4.2, "under_conduction": 1.35}, "from the edges of amorphous SiO₂, eV": {"over_valence": 4.77, "under_conduction": 2.7}, "eV in a cell of twice the area": 1.19}}, {"charges": "+2/0", "eV": {"HSE06": 1.15, "HISS": 1.37, "TASK": 0.93, "r²SCAN": 0.87}, "against Si": {"over the conduction edge": ["HSE06", "r²SCAN"], "in the gap": ["HISS", "TASK"]}, "in_HSE06": {"both_charges_can_be_the_lowest": true, "mass_weighted_distortion_angstrom_root_u": 16.7, "note": "The two charges differ in their bonds, so the distortion and any relaxation energy include that rebonding, which may have a barrier.", "from the edges of Si, eV": {"over_valence": 1.15, "under_conduction": -0.03}, "from the edges of amorphous HfO₂, eV": {"over_valence": 4.17, "under_conduction": 1.38}, "from the edges of amorphous SiO₂, eV": {"over_valence": 4.74, "under_conduction": 2.73}, "eV in a cell of twice the area": 1.18}}, {"charges": "+1/0", "eV": {"HSE06": 1.12, "HISS": 1.36, "TASK": 0.92, "r²SCAN": 0.86}, "against Si": {"in the gap": ["HSE06", "HISS", "TASK"], "over the conduction edge": ["r²SCAN"]}, "in_HSE06": {"both_charges_can_be_the_lowest": false, "note": "The two charges differ in their bonds, so the distortion and any relaxation energy include that rebonding, which may have a barrier.", "from the edges of Si, eV": {"over_valence": 1.12, "under_conduction": 0.01}, "from the edges of amorphous HfO₂, eV": {"over_valence": 4.14, "under_conduction": 1.42}, "from the edges of amorphous SiO₂, eV": {"over_valence": 4.7, "under_conduction": 2.77}, "eV in a cell of twice the area": 1.17}}], "U = E(q+1) + E(q−1) − 2E(q), in eV, by q": {"+1": {"HSE06": -0.07, "HISS": -0.02, "TASK": -0.03, "r²SCAN": -0.02}}, "charge_states": [{"charge": "+2", "formation_energy_eV": {"HSE06": 3.7, "HISS": 3.7, "r²SCAN": 4.48}, "in_HSE06": {"net_spin_moment_mu_B": 0, "atoms": [{"atom": "Hf279", "bonds_angstrom": {"O212": 1.943, "O248": 2.003, "O133": 2.024, "O226": 2.036, "O191": 2.071}, "iao_charge": 1.53, "iao_charge_in_the_clean_stack": 1.53}, {"atom": "Hf134", "bonds_angstrom": {"O129": 2.016, "O206": 2.023, "O208": 2.039, "O227": 2.145, "O168": 2.152, "O166": 2.632}, "iao_charge": 1.63, "iao_charge_in_the_clean_stack": 1.64}, {"atom": "Hf267", "bonds_angstrom": {"O156": 2.001, "O274": 2.046, "O149": 2.049, "O212": 2.056, "O129": 2.153, "O207": 2.235}, "iao_charge": 1.54, "iao_charge_in_the_clean_stack": 1.57}, {"atom": "Hf150", "bonds_angstrom": {"O224": 2.013, "O274": 2.016, "O234": 2.019, "O154": 2.112, "O265": 2.169, "O289": 2.4}, "iao_charge": 1.6, "iao_charge_in_the_clean_stack": 1.61}, {"atom": "O207", "bonds_angstrom": {"Hf213": 2.093, "Hf172": 2.157, "Hf267": 2.235, "Hf158": 2.789}, "bond_angles_degrees": [77.1, 88.7, 89.2, 102.3, 154.7, 165.2], "iao_charge": -0.81, "iao_charge_in_the_clean_stack": -0.84}], "distances_across_the_defect_angstrom": {"Hf279–Hf267": 3.75, "Hf134–Hf267": 3.79, "Hf279–Hf134": 4.5}, "new_bonds_angstrom": {"Hf134–O166": 2.63, "Hf150–O289": 2.4, "O173–Hf231": 2.71}, "broken_bonds_angstrom": {"Hf150–O207": 3.25}, "largest_move_of_a_host_atom_angstrom": {"within 5 Å": 0.73, "beyond": 0.54}, "localised_orbitals": [{"eV": 1.97, "spin": "both", "filling": 0.0, "share_on_the_near_atoms": 0.45, "largest_shares": {"Hf134": 0.13, "Hf284": 0.1, "Hf228": 0.09, "Hf279": 0.07}}], "included_correction_for_periodic_images_eV": -0.6, "near_atoms_angstrom": {"O212": [-1.48, 1.52, 0.1], "O129": [-1.84, -1.34, 0.28], "Hf134": [-0.08, -2.14, 0.85], "Hf279": [0.23, 2.33, 0.52], "O208": [0.21, -2.23, -1.17], "O168": [0.21, -0.72, 2.43], "O226": [2.06, 1.45, 0.44], "Hf267": [-2.28, 0.15, -1.21], "O227": [1.98, -1.58, 0.97], "O156": [-0.84, -0.03, -2.58], "O137": [1.62, 0.53, -2.43], "Hf252": [2.06, 0.3, 2.21], "O248": [0.7, 2.01, 2.44], "Hf161": [1.21, -1.44, -2.77], "O133": [0.88, 3.75, -0.78], "O207": [-3.9, 0.42, 0.31], "O289": [3.04, -2.05, -1.74], "O149": [-3.17, 1.89, -1.83], "O206": [-0.65, -4.08, 0.87], "O191": [-0.75, 4.02, 1.21], "O166": [-0.94, -2.65, 3.29], "O274": [-3.75, -1.13, -1.83], "Hf158": [-3.66, -2.35, 0.14], "Hf172": [-3.59, 2.55, 0.19], "O224": [4.42, 0.8, -1.23], "Hf213": [-4.78, 0.21, 2.19], "Hf150": [5.14, -0.91, -2.01], "O265": [4.2, 0.07, -3.71], "O234": [5.26, -2.1, -0.38], "O154": [5.08, -2.33, -3.58]}}, "change of HSE06's formation energy in a cell of twice the area, eV": -0.03}, {"charge": "+1", "formation_energy_eV": {"HSE06": 4.89, "HISS": 5.08, "r²SCAN": 5.36}, "in_HSE06": {"net_spin_moment_mu_B": 1, "atoms": [{"atom": "Hf279", "bonds_angstrom": {"O248": 1.984, "O212": 1.992, "O133": 2.04, "O226": 2.046, "O191": 2.145}, "iao_charge": 1.4, "iao_charge_in_the_clean_stack": 1.53}, {"atom": "Hf134", "bonds_angstrom": {"O129": 2.02, "O206": 2.056, "O208": 2.079, "O168": 2.128, "O227": 2.145, "O166": 2.652}, "iao_charge": 1.53, "iao_charge_in_the_clean_stack": 1.64}, {"atom": "Hf267", "bonds_angstrom": {"O156": 2.036, "O212": 2.041, "O274": 2.082, "O129": 2.133, "O149": 2.164, "O207": 2.326}, "iao_charge": 1.45, "iao_charge_in_the_clean_stack": 1.57}], "distances_across_the_defect_angstrom": {"Hf279–Hf267": 3.48, "Hf134–Hf267": 3.5, "Hf279–Hf134": 4.36}, "new_bonds_angstrom": {"Hf134–O166": 2.65}, "largest_move_of_a_host_atom_angstrom": {"within 5 Å": 0.37, "beyond": 0.17}, "hirshfeld_spins": {"Hf279": 0.24, "Hf267": 0.19, "Hf134": 0.19, "Hf252": 0.06}, "hyperfine_couplings_MHz": [{"atom": "Hf279", "isotope": "Hf-177", "isotropic": 109.1, "principal_values": [99.0, 104.2, 124.2]}, {"atom": "Hf134", "isotope": "Hf-177", "isotropic": 46.4, "principal_values": [41.1, 41.9, 56.2]}, {"atom": "Hf267", "isotope": "Hf-177", "isotropic": 19.3, "principal_values": [13.8, 15.0, 29.2]}, {"atom": "O212", "isotope": "O-17", "isotropic": -14.8, "principal_values": [-25.8, -9.5, -9.0]}], "localised_orbitals": [{"eV": 0.12, "spin": "up", "filling": 1.0, "share_on_the_near_atoms": 0.89, "largest_shares": {"Hf279": 0.18, "Hf134": 0.14, "Hf267": 0.13, "O212": 0.09}}, {"eV": 1.8, "spin": "down", "filling": 0.0, "share_on_the_near_atoms": 0.78, "largest_shares": {"Hf279": 0.15, "Hf134": 0.14, "Hf267": 0.12, "O212": 0.06}}, {"eV": 2.3, "spin": "up", "filling": 0.0, "share_on_the_near_atoms": 0.39, "largest_shares": {"Hf284": 0.1, "Hf279": 0.1, "Hf134": 0.08, "Hf228": 0.07}}], "included_correction_for_periodic_images_eV": -0.14, "near_atoms_angstrom": {"Hf279": [0.21, 2.23, 0.47], "Hf134": [-0.11, -2.1, 0.89], "Hf267": [-2.05, 0.06, -1.05], "O212": [-1.67, 1.61, 0.22], "O129": [-1.97, -1.42, 0.49], "O208": [-0.1, -2.25, -1.18], "O226": [2.12, 1.49, 0.45], "O168": [0.23, -0.78, 2.52], "O156": [-0.74, -0.03, -2.6], "O227": [1.98, -1.64, 0.98], "Hf252": [2.03, 0.26, 2.15], "O137": [1.72, 0.45, -2.49], "O248": [0.64, 1.98, 2.39], "Hf161": [1.08, -1.49, -2.67], "O133": [0.86, 3.69, -0.79], "O289": [2.61, -2.41, -1.63], "O207": [-4.01, 0.28, 0.19], "O149": [-3.12, 1.75, -1.87], "O274": [-3.46, -1.26, -1.83], "O206": [-0.61, -4.1, 0.89], "O191": [-0.77, 4.0, 1.17], "O166": [-0.97, -2.68, 3.34]}}, "change of HSE06's formation energy in a cell of twice the area, eV": -0.03}, {"charge": "0", "formation_energy_eV": {"HSE06": 6.01, "HISS": 6.43, "r²SCAN": 6.22}, "in_HSE06": {"net_spin_moment_mu_B": 0, "atoms": [{"atom": "Hf279", "bonds_angstrom": {"O248": 1.985, "O212": 2.011, "O226": 2.042, "O133": 2.066, "O191": 2.199}, "iao_charge": 1.32, "iao_charge_in_the_clean_stack": 1.53}, {"atom": "Hf134", "bonds_angstrom": {"O129": 2.027, "O168": 2.094, "O208": 2.113, "O206": 2.142, "O227": 2.142, "O166": 2.763}, "iao_charge": 1.42, "iao_charge_in_the_clean_stack": 1.64}, {"atom": "Hf267", "bonds_angstrom": {"O212": 2.036, "O156": 2.064, "O129": 2.125, "O274": 2.127, "O149": 2.335, "O207": 2.42, "O208": 2.789}, "iao_charge": 1.34, "iao_charge_in_the_clean_stack": 1.57}], "distances_across_the_defect_angstrom": {"Hf134–Hf267": 3.28, "Hf279–Hf267": 3.34, "Hf279–Hf134": 4.2}, "largest_move_of_a_host_atom_angstrom": {"within 5 Å": 0.24, "beyond": 0.18}, "localised_orbitals": [{"eV": 0.43, "spin": "both", "filling": 1.0, "share_on_the_near_atoms": 0.89, "largest_shares": {"Hf134": 0.18, "Hf279": 0.17, "Hf267": 0.17, "O212": 0.06}}], "included_correction_for_periodic_images_eV": 0.0, "near_atoms_angstrom": {"Hf267": [-1.93, -0.05, -0.97], "Hf279": [0.17, 2.13, 0.45], "Hf134": [-0.12, -2.04, 0.9], "O212": [-1.75, 1.59, 0.22], "O208": [-0.27, -2.28, -1.19], "O129": [-2.04, -1.48, 0.59], "O226": [2.12, 1.53, 0.47], "O156": [-0.7, -0.02, -2.62], "O168": [0.25, -0.86, 2.59], "O227": [2.0, -1.69, 1.0], "Hf252": [2.0, 0.22, 2.11], "O248": [0.58, 1.93, 2.38], "Hf161": [1.01, -1.5, -2.56], "O137": [1.78, 0.42, -2.58], "O133": [0.79, 3.64, -0.82], "O289": [2.48, -2.52, -1.58], "O149": [-3.15, 1.71, -1.91], "O274": [-3.38, -1.37, -1.79], "O207": [-4.1, 0.18, 0.09], "O191": [-0.8, 3.97, 1.17], "O206": [-0.61, -4.12, 0.88], "O166": [-1.03, -2.71, 3.42]}}, "change of HSE06's formation energy in a cell of twice the area, eV": 0.02}], "to_add_to_HSE06's_formation_energies_eV": {"with O from amorphous HfO₂ that is in equilibrium with the element Hf": -5.2, "with O from amorphous SiO₂ that is in equilibrium with the element Si": -4.29}, "agreement_of_the_functionals": {"formation_energies_of_one_sign": "3 of 3"}, "run_times": ["r²SCAN relaxation in our DFT code (289 atoms): 183 s on 16 vCPUs (AMD EPYC).", "search of the defect's forms with the learned potential PET-MAD, 2 runs (288 atoms): 233 to 296 s each on 16 vCPUs (AMD EPYC).", "r²SCAN single point with a search for lower states in our DFT code (289 atoms): 187 s on 32 vCPUs (AMD EPYC).", "r²SCAN rough single points on the proposed forms in our DFT code (288 atoms): 215 s on 16 vCPUs (AMD EPYC 9755).", "r²SCAN relaxation in our DFT code, 10 runs (288 to 289 atoms): 16 to 33 s each on one H100.", "relaxations with a learned potential, and not DFT, 6 runs (288 atoms): 8 to 18 s each on one shared H100.", "r²SCAN single point with a search for lower states in our DFT code, 3 runs (288 atoms): 20 to 31 s each on one H100.", "HSE06 relaxation in our DFT code (289 atoms): 627 s on 32 vCPUs (AMD EPYC).", "HSE06 single point with a search for lower states in our DFT code (289 atoms): 73 s on one H200.", "HSE06 relaxation in our DFT code, 6 runs (288 to 577 atoms): 28 to 197 s each on one H100.", "HSE06 single point with a search for lower states in our DFT code, 6 runs (288 atoms): 70 to 320 s each on one H100.", "HISS single point with a search for lower states in our DFT code, 3 runs (288 atoms): 87 to 100 s each on one H100.", "HISS single point with a search for lower states in our DFT code (289 atoms): 122 s on one H200.", "TASK single point with a search for lower states in our DFT code, 3 runs (288 atoms): 20 to 35 s each on one H100.", "TASK single point with a search for lower states in our DFT code (289 atoms): 224 s on 32 vCPUs (AMD EPYC).", "HSE06 relaxation in our DFT code (578 atoms): 91 s on one H200."]}